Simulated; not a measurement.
{"series": "on α-cristobalite SiO₂(101) with 4.9 single silanols per nm²: a precursor of Hf binds at O–H and loses Cl as HCl", "what_changes": "the rest of the precursor", "about": "These values are gathered from the members' own records, and the series may have further members that aren't given here. A pair of members is compared in the methods that have both. The methods disagree on it if two put it in opposite orders, each by more than any stated margin, and it's otherwise too close to tell if one is within that margin. Signs are counted likewise. A percentage is null where the mean size is within the margin. Agreement between methods doesn't show that they're right.", "quantities": [{"quantity": "the adsorption energy, in eV", "methods_and_checks": ["Plane-wave PAW DFT on slabs in the DFT code, with no zero-point terms. A learned potential proposed the structures, r²SCAN+rVV10 converged them, and any other method is a single point on those. This sort of step missed our check against measurements. Against 4 measured apparent activation energies, of silanes with silica's OH and of water with Al–CH₃, with zero-point terms added, r²SCAN+rVV10 was off by 0.27 eV on average (31% of their mean size), and too low in 2. On the same structures the error was 0.26 eV (30%) in HSE06-D3(BJ), 0.28 eV (33%) in rev-vdW-DF2, 0.48 eV (56%) in RPBE. Of 5 differences over 0.3 eV between those cases, r²SCAN+rVV10 had the right sign in 3, and was off by 0.45 eV (55%) on average. One reference was measured in supercritical CO₂, and one is our slope through two measured rates. No barrier of a metal precursor, or on a nitride, was checked. As a rough test of energies, one molecule's ligand exchanges in r²SCAN+rVV10 released this share of a whole cycle's measured heat, which includes the film's condensation: 72% for Al₂O₃. RPBE has no dispersion term, so can put a state that dispersion binds, as it does a large adsorbed molecule, far too high. The methods' agreement is therefore also counted without it."], "members": [{"member": "HfCl₄", "r²SCAN+rVV10": -1.19, "HSE06-D3(BJ)": -1.22, "rev-vdW-DF2": -0.92, "RPBE": 0.2, "ωB97M-V": -1.24}, {"member": "HfCp₂Cl₂", "r²SCAN+rVV10": -0.89, "HSE06-D3(BJ)": -1.02, "rev-vdW-DF2": -0.79, "RPBE": 0.11, "ωB97M-V": -0.94}], "agreement": {"margin": 0.03, "all methods but RPBE": {"on_each_member's_sign": {"agree": 2, "disagree": 0}, "on_each_pair's_order": {"agree": 1, "disagree": 0}}, "all methods": {"on_each_member's_sign": {"agree": 0, "disagree": 2}, "on_each_pair's_order": {"agree": 0, "disagree": 1}}, "HSE06-D3(BJ) against r²SCAN+rVV10": {"on_each_member's_sign": {"agree": 2, "disagree": 0}, "on_each_pair's_order": {"agree": 1, "disagree": 0}, "mean_difference": -0.08, "mean_absolute_difference_as_percent_of_the_mean_size": 7.7, "mean_absolute_difference_in_changes_between_members_as_percent_of_their_mean_size": 33.3}, "rev-vdW-DF2 against r²SCAN+rVV10": {"on_each_member's_sign": {"agree": 2, "disagree": 0}, "on_each_pair's_order": {"agree": 1, "disagree": 0}, "mean_difference": 0.185, "mean_absolute_difference_as_percent_of_the_mean_size": 17.8, "mean_absolute_difference_in_changes_between_members_as_percent_of_their_mean_size": 56.7}, "ωB97M-V against r²SCAN+rVV10": {"on_each_member's_sign": {"agree": 2, "disagree": 0}, "on_each_pair's_order": {"agree": 1, "disagree": 0}, "mean_difference": -0.05, "mean_absolute_difference_as_percent_of_the_mean_size": 4.8, "mean_absolute_difference_in_changes_between_members_as_percent_of_their_mean_size": 0.0}, "RPBE against r²SCAN+rVV10": {"on_each_member's_sign": {"agree": 0, "disagree": 2}, "on_each_pair's_order": {"agree": 0, "disagree": 1}, "mean_difference": 1.19, "mean_absolute_difference_as_percent_of_the_mean_size": 114.9, "mean_absolute_difference_in_changes_between_members_as_percent_of_their_mean_size": 130.0}}}, {"quantity": "the reaction energy, in eV", "methods_and_checks": ["Plane-wave PAW DFT on slabs in the DFT code, with no zero-point terms. A learned potential proposed the structures, r²SCAN+rVV10 converged them, and any other method is a single point on those. This sort of step missed our check against measurements. Against 4 measured apparent activation energies, of silanes with silica's OH and of water with Al–CH₃, with zero-point terms added, r²SCAN+rVV10 was off by 0.27 eV on average (31% of their mean size), and too low in 2. On the same structures the error was 0.26 eV (30%) in HSE06-D3(BJ), 0.28 eV (33%) in rev-vdW-DF2, 0.48 eV (56%) in RPBE. Of 5 differences over 0.3 eV between those cases, r²SCAN+rVV10 had the right sign in 3, and was off by 0.45 eV (55%) on average. One reference was measured in supercritical CO₂, and one is our slope through two measured rates. No barrier of a metal precursor, or on a nitride, was checked. As a rough test of energies, one molecule's ligand exchanges in r²SCAN+rVV10 released this share of a whole cycle's measured heat, which includes the film's condensation: 72% for Al₂O₃. RPBE has no dispersion term, so can put a state that dispersion binds, as it does a large adsorbed molecule, far too high. The methods' agreement is therefore also counted without it."], "members": [{"member": "HfCl₄", "r²SCAN+rVV10": -0.65, "HSE06-D3(BJ)": -0.73, "rev-vdW-DF2": -0.51, "RPBE": 0.16, "ωB97M-V": -0.75}, {"member": "HfCp₂Cl₂", "r²SCAN+rVV10": -0.51, "HSE06-D3(BJ)": -0.63, "rev-vdW-DF2": -0.42, "RPBE": 0.41, "ωB97M-V": -0.58}], "agreement": {"margin": 0.03, "all methods but RPBE": {"on_each_member's_sign": {"agree": 2, "disagree": 0}, "on_each_pair's_order": {"agree": 1, "disagree": 0}}, "all methods": {"on_each_member's_sign": {"agree": 0, "disagree": 2}, "on_each_pair's_order": {"agree": 1, "disagree": 0}}, "HSE06-D3(BJ) against r²SCAN+rVV10": {"on_each_member's_sign": {"agree": 2, "disagree": 0}, "on_each_pair's_order": {"agree": 1, "disagree": 0}, "mean_difference": -0.1, "mean_absolute_difference_as_percent_of_the_mean_size": 17.2, "mean_absolute_difference_in_changes_between_members_as_percent_of_their_mean_size": 28.6}, "rev-vdW-DF2 against r²SCAN+rVV10": {"on_each_member's_sign": {"agree": 2, "disagree": 0}, "on_each_pair's_order": {"agree": 1, "disagree": 0}, "mean_difference": 0.115, "mean_absolute_difference_as_percent_of_the_mean_size": 19.8, "mean_absolute_difference_in_changes_between_members_as_percent_of_their_mean_size": 35.7}, "ωB97M-V against r²SCAN+rVV10": {"on_each_member's_sign": {"agree": 2, "disagree": 0}, "on_each_pair's_order": {"agree": 1, "disagree": 0}, "mean_difference": -0.085, "mean_absolute_difference_as_percent_of_the_mean_size": 14.7, "mean_absolute_difference_in_changes_between_members_as_percent_of_their_mean_size": 21.4}, "RPBE against r²SCAN+rVV10": {"on_each_member's_sign": {"agree": 0, "disagree": 2}, "on_each_pair's_order": {"agree": 1, "disagree": 0}, "mean_difference": 0.865, "mean_absolute_difference_as_percent_of_the_mean_size": 149.1, "mean_absolute_difference_in_changes_between_members_as_percent_of_their_mean_size": 78.6}}}]}